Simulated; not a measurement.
{"formula": "C2H8AsNO3", "space_group": "P2_1", "property": "orbital make-up of the electronic states", "method": {"name": "r²SCAN+rVV10, with Löwdin's projections of the states", "program": "our DFT code", "known_error": "In our tests on 61 crystals, our DFT code and VASP agreed within 0.05 eV on a centre and 1 point on a share nine times in ten, but another choice of orbitals often changes a share by 10 to 60% of itself, and typically moves a centre by 0.1 eV, or by 0.3 for an early metal's d and 0.7 for a metal's p."}, "notes": ["Our DFT code projects the states on free atoms' orbitals, made orthogonal by Löwdin's method, and our own script averages over energy, so counts and shares are approximate.", "A shell's centre is the mean energy of the middle 80% of its filled states, over all its element's atoms, and its marks are the means around their 10% and 90% points. Its count includes its share of the bonds, so a formally empty shell has one too.", "Energies are from the valence-band top, and states are counted down to −12 eV, or −17 for As 4s. A shell may have gaps between its marks, so its centre is a mean and needn't be a level. Weight in a distant band can pull a mark far out, and the centre too.", "The shares of the highest filled and the lowest empty state are means over any states that are degenerate with them. Those within 0.3 eV can differ, since a flatter band nearby can outweigh that state.", "The rest of the states lies in shells that aren't named, such as most elements' outer s, or in no orbital, as between the atoms.", "The remaining notes are on the crystal's structure and ground state.", "The gap in r²SCAN+rVV10 is typically 20 to 30% too narrow, by our tests."], "caution": "Some of these results are doubtful; see the notes after them.", "structure": {"cell": {"a": 4.681, "b": 18.615, "c": 6.097, "beta": 91.95}, "sites": [["C", "2a", 0.0286, 0, 0.3383], ["C", "2a", 0.0872, 0.452, 0.8429], ["C", "2a", 0.4664, 0.3733, 0.3058], ["C", "2a", 0.459, 0.815, 0.8568], ["H", "2a", 0.0444, 0.1076, 0.4094], ["H", "2a", -0.0043, 0.933, 0.8506], ["H", "2a", 0.0693, 0.3961, 0.786], ["H", "2a", 0.0954, 0.4936, 0.5151], ["H", "2a", 0.1081, 0.3296, 0.4111], ["H", "2a", 0.1918, 0.088, 0.1692], ["H", "2a", 0.1761, 0.5889, 0.8121], ["H", "2a", 0.2512, 0.9867, 0.3803], ["H", "2a", 0.2419, 0.8227, 0.9121], ["H", "2a", 0.315, 0.4639, 0.8755], ["H", "2a", 0.293, 0.7381, 0.6468], ["H", "2a", 0.3447, 0.2394, 0.3436], ["H", "2a", 0.3933, 0.3164, 0.0009], ["H", "2a", 0.4109, 0.8647, 0.5393], ["H", "2a", 0.4781, 0.6996, 0.859], ["H", "2a", 0.4721, 0.9253, 0.76], ["As", "2a", -0.0025, 0.7174, 0.2542], ["As", "2a", 0.5013, 0.1002, 0.7807], ["O", "2a", 0.033, 0.2495, 0.4833], ["O", "2a", 0.0729, 0.9642, 0.9677], ["O", "2a", 0.1346, 0.1259, 0.7084], ["O", "2a", 0.1691, 0.3762, 0.3438], ["O", "2a", 0.3675, 0.6901, 0.2857], ["O", "2a", 0.5066, 0.1091, 0.0607], ["N", "2a", 0.0194, 0.0765, 0.2701], ["N", "2a", 0.474, 0.7434, 0.7515]], "relaxed_in": "r²SCAN+rVV10", "starting_structure": "a measured one from the Crystallography Open Database"}, "values": {"filled_shells": {"C 2p": {"electrons_per_atom": 2.8, "centre_eV": -5.75, "lower_mark_eV": -8.9, "upper_mark_eV": -3.1}, "H 1s": {"electrons_per_atom": 0.6, "centre_eV": -6.32, "lower_mark_eV": -10.1, "upper_mark_eV": -2.8}, "As 4s": {"electrons_per_atom": 1.3, "centre_eV": -6.89, "lower_mark_eV": -10.5, "upper_mark_eV": -0.5}, "As 4p": {"electrons_per_atom": 1.8, "centre_eV": -3.52, "lower_mark_eV": -6.5, "upper_mark_eV": -0.5}, "O 2p": {"electrons_per_atom": 4.9, "centre_eV": -3.19, "lower_mark_eV": -7.9, "upper_mark_eV": -0.9}, "N 2p": {"electrons_per_atom": 4.0, "centre_eV": -7.26, "lower_mark_eV": -9.3, "upper_mark_eV": -3.4}}, "shares_within_0.3_eV_of_the_valence_band_top_percent": {"O 2p": 56, "As 4p": 22, "As 4s": 15, "N 2p": 1, "C 2p": 1, "H 1s": 1, "the rest": 3}, "shares_within_0.3_eV_of_the_conduction_band_bottom_percent": {"As 4p": 52, "O 2p": 12, "H 1s": 9, "C 2p": 3, "As 4s": 1, "N 2p": 1, "the rest": 22}, "shares_of_the_highest_filled_state_percent": {"O 2p": 56, "As 4p": 22, "As 4s": 16, "C 2p": 1, "H 1s": 1, "N 2p": 1, "the rest": 3}, "shares_of_the_lowest_empty_state_percent": {"As 4p": 49, "H 1s": 11, "O 2p": 10, "C 2p": 3, "As 4s": 2, "the rest": 24}}, "ground_state": {"method": "r²SCAN+rVV10", "program": "our DFT code", "energy_above_hull_meV_per_atom": 114, "magnetic_order": "none"}, "notes_on_the_results": {"notes": ["What a shell has below the lowest energy that is counted, as in the 2s bands of N, O and F, is left out, so its count can be short. That limit may run through a band here, so the marks and centres of H 1s may depend on it."]}, "run_times": {"this_property": ["Our DFT code, r²SCAN+rVV10 single point with density of states (60 atoms, 72 k-points, 324-point k-mesh for the density of states): 2.5 min on 16 vCPUs (AMD EPYC)."]}}